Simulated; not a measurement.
{"formula": "Ta2Ir2GaSb", "space_group": "I-42d", "property": "lattice thermal conductivity", "of": {"temperature_K": 600}, "method": {"name": "the phonons' Boltzmann equation with three-phonon, four-phonon and isotope scattering, and wave-like tunnelling between branches, on forces from r²SCAN", "program": "The DFT code, phono3py 4.13 and FourPhonon 1.3, with our own scripts for the force constants", "known_error": "In our test of r²SCAN near 300 K on 44 crystals that are bonded in three dimensions, it lay typically 13% above single crystals' measured values and 50% above polycrystals', and one in ten was off by a factor of 2."}, "notes": ["The crystal is taken as perfectly ordered, and any mixing of its elements on one kind of site, as in a solid solution, would usually lower the conductivity, and greatly if their masses differ widely.", "The conductivity is a mean over directions, for the perfect lattice as it is at 0 K, whether or not that survives to this temperature.", "The force constants were fitted to the forces in 118 randomly displaced supercells, with Born charges found by perturbation theory with r²SCAN.", "The strongest bonds set the cubic forces' share, which says little of a loosely held atom.", "The carriers' medians are weighted by the heat that each mode carries, and that of the free path needn't be the product of the other two. These medians follow whichever modes still carry the heat, so more scattering can raise them.", "Branches are counted from the lowest at each wavevector.", "The phonons' mesh has 810 wavevectors, and a listed mode's share of the heat is that of all its equivalent wavevectors together. The modes nearest Γ also stand for the longer waves that the mesh misses, so their shares, and those of the lowest frequencies, depend on the mesh.", "Tunnelling between branches is in the conductivity, and is left out of the shares of the heat and of the medians.", "Wavevectors q are in the reciprocal axes of the conventional cell.", "The values leave out spin–orbit coupling.", "The remaining notes are on the crystal's structure and ground state.", "In an intermetallic compound, boride, carbide or silicide of a transition metal, the gap in r²SCAN can be too wide as well as too narrow."], "structure": {"cell": {"a": 6.103, "c": 12.18}, "sites": [["Ta", "8c", 0, 0, 0.2446], ["Ir", "8d", 0.247, 0.25, 0.125], ["Ga", "4a", 0, 0, 0], ["Sb", "4b", 0, 0, 0.5]], "relaxed_in": "r²SCAN", "starting_structure": "a calculated one from the Open Quantum Materials Database"}, "values": {"conductivity_W_per_m_K": 9.2, "conductivity_by_axis_W_per_m_K": {"a": 9.5, "b": 9.5, "c": 8.7}, "isotopically_pure_conductivity_W_per_m_K": 9.3, "conductivity_in_100_nm_grains_W_per_m_K": 6.1, "conductivity_by_axis_within_one_100_nm_grain_W_per_m_K": {"a": 6.3, "b": 6.3, "c": 5.7}, "frequency_below_which_heat_is_carried_in_100_nm_grains_cm-1": {"50%": 83, "90%": 144}, "percent_of_heat_by_the_lowest_three_branches_in_100_nm_grains": 55, "lattice_thermal_diffusivity_mm2_per_s": 4.3, "isochoric_heat_capacity_MJ_per_m3_K": 2.16, "heat_carriers": {"median_free_path_nm": 36, "median_speed_km_per_s": 2.4, "median_lifetime_ps": 13, "percent_of_heat_capacity_that_carries_half_the_heat": 2.2}, "frequency_below_which_heat_is_carried_cm-1": {"50%": 66, "90%": 134}, "percent_of_heat_by_frequency_cm-1": {"0 to 20": 7, "20 to 40": 20, "40 to 60": 16, "60 to 80": 16, "80 to 100": 15, "100 to 120": 11, "120 to 140": 6, "140 to 160": 5, "over 160": 4}, "percent_of_heat_by_branch": {"1": 23, "2": 17, "3": 26, "4": 4, "5": 4, "6": 3, "7 to 36": 23}, "modes_that_carry_the_most_heat": [{"branch": 3, "at": "q = (1/9, 0, 0)", "equivalent_wavevectors": 4, "frequency_cm-1": 28, "speed_km_per_s": 4.5, "lifetime_ps": 90, "percent_of_heat": 3.6}, {"branch": 3, "at": "q = (1/9, 0, 1/5)", "equivalent_wavevectors": 8, "frequency_cm-1": 39, "speed_km_per_s": 4.7, "lifetime_ps": 39, "percent_of_heat": 2.7}, {"branch": 3, "at": "q = (0, 0, 1/5)", "equivalent_wavevectors": 2, "frequency_cm-1": 25, "speed_km_per_s": 4.5, "lifetime_ps": 110, "percent_of_heat": 1.9}, {"branch": 1, "at": "q = (1/9, 0, 1/5)", "equivalent_wavevectors": 8, "frequency_cm-1": 18, "speed_km_per_s": 2.2, "lifetime_ps": 120, "percent_of_heat": 1.8}, {"branch": 3, "at": "q = (1/9, 1/9, 1/5)", "equivalent_wavevectors": 8, "frequency_cm-1": 49, "speed_km_per_s": 4.7, "lifetime_ps": 24, "percent_of_heat": 1.5}, {"branch": 2, "at": "q = (1/9, 0, 0)", "equivalent_wavevectors": 4, "frequency_cm-1": 16, "speed_km_per_s": 2.6, "lifetime_ps": 110, "percent_of_heat": 1.5}, {"branch": 1, "at": "q = (1/9, 0, 0)", "equivalent_wavevectors": 4, "frequency_cm-1": 16, "speed_km_per_s": 2.6, "lifetime_ps": 120, "percent_of_heat": 1.5}, {"branch": 3, "at": "q = (2/9, 1/9, 1/5)", "equivalent_wavevectors": 16, "frequency_cm-1": 68, "speed_km_per_s": 4.4, "lifetime_ps": 15, "percent_of_heat": 1.4}], "heat_capacity_weighted_anharmonic_linewidth_percent_of_frequency": 0.59, "cubic_forces_at_classical_thermal_displacements_percent_of_harmonic": 17, "four_phonon_percent_of_heat_carrying_phonons_scattering": 7, "tunnelling_percent_of_conductivity": 3}, "ground_state": {"method": "r²SCAN", "program": "dft", "energy_above_hull_meV_per_atom": 0, "magnetic_order": "none"}, "notes_on_the_results": {"notes": ["The conductivity would be 9% higher without four-phonon scattering, and 1% lower in the relaxation-time approximation.", "Our own correction for the longest sound waves, which phono3py's mesh samples poorly, gives 8% of the conductivity.", "The grains' walls are taken to scatter every phonon. The conductivity in grains includes 0.30 W/(m K) of tunnelling, which was calculated again with the walls' scattering added to the modes' widths. The values by axis within one grain include tunnelling.", "Tunnelling isn't calculated again for the mean values without four-phonon scattering and with one isotope of each element, but is held at 0.30 W/(m K).", "By the fitted force constants, the lowest optical mode at Γ is 110 cm⁻¹, moving the atoms mostly perpendicular to c, with 44% of its kinetic energy on Ir, 32% on Sb and 23% on Ta; and the lowest mode of the waves that double the cell, at the zone-boundary point q = (0, 0, 1), is 67 cm⁻¹, moving the atoms mostly perpendicular to c, with 43% of its kinetic energy on Ir, 35% on Ta and 13% on Sb. A mode can be low because its atoms are heavy, so these shares needn't show which atom is held most loosely.", "A separate calculation of its harmonic spectrum, by frozen waves, found no imaginary mode at its own wavevectors."]}, "run_times": {"this_property": ["Drawing of randomly displaced supercells: 2 s on 4 vCPUs (AMD EPYC).", "r²SCAN single point, 112 runs: from 7 s (36 atoms, 12 k-points) to 37 s (60 atoms, 16 k-points) on 16 vCPUs (AMD EPYC), summing to 35 min.", "r²SCAN single point, 10 runs (36 atoms, 9 k-points): 29 to 36 s each on 4 vCPUs (AMD EPYC), summing to 5.5 min.", "r²SCAN DFPT permittivity and Born charges with their ground state (12 atoms, 5×5×5 k-mesh, further k-points of its own for the field's response): 32 s on 16 vCPUs (AMD EPYC).", "phono3py and FourPhonon, phonon Boltzmann transport with three-phonon scattering and randomly sampled four-phonon processes, after a fit of force constants to given forces (12 atoms, 810 three-phonon q-points): 4.0 min on 16 vCPUs (AMD EPYC).", "Together these used 11 vCPU-hours."]}}